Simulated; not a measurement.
{"formula": "C10H18N4O6", "space_group": "P-1", "property": "refractive index and optical absorption", "method": {"name": "r²SCAN+rVV10 by independent particles, moved to HSE06's gap, without excitons, local fields, phonons or spin–orbit coupling", "program": "dft", "known_error": "In our tests on three crystals of molecules or rare-gas atoms the refractive index was 6 to 9% too high, partly because their relaxed cells are denser than the measured ones."}, "notes": ["Local fields, which are strong in a molecule or a molecular ion, would lower the index most along its bonds, and can halve the birefringence, though they hardly changed a carbonate's.", "The onsets rest on HSE06's gap, which is too narrow in such crystals, and leave out excitons, which lower a real edge and so take back much of that error, or reverse it. In our two tests, that gap lay 0.3 and 0.4 eV above the measured edge of absorption.", "Coordinates of k are in the reciprocal axes of the conventional cell.", "The remaining notes are on the crystal's structure and ground state.", "In a crystal of molecules, the gap in r²SCAN+rVV10 was typically 35 to 45% narrower than by G₀W₀ in our tests."], "structure": {"cell": {"a": 5.425, "b": 9.409, "c": 12.681, "alpha": 104.23, "beta": 92.9, "gamma": 94.81}, "sites": [["C", "2i", 0.0336, 0.2888, 0.4037], ["C", "2i", 0.0928, 0.0591, 0.9903], ["C", "2i", 0.0997, 0.4875, 0.7924], ["C", "2i", 0.2189, 0.4528, 0.0949], ["C", "2i", 0.2151, 0.0994, 0.2929], ["C", "2i", 0.2337, 0.6218, 0.1388], ["C", "2i", 0.2694, 1.0011, 0.9063], ["C", "2i", 0.269, 0.3522, 0.3617], ["C", "2i", 0.4079, 0.1799, 0.5921], ["C", "2i", 0.444, 0.9209, 0.4848], ["H", "2i", 0.0021, 0.8583, 0.0391], ["H", "2i", 0.0754, 0.9481, 0.6226], ["H", "2i", -0.007, 0.7377, 0.2585], ["H", "2i", 0.0252, 0.3312, 0.4916], ["H", "2i", 0.069, 0.7019, 0.8688], ["H", "2i", 0.1333, 0.6873, 0.6384], ["H", "2i", 0.2017, 0.118, 0.0656], ["H", "2i", 0.1918, 0.6752, 0.0735], ["H", "2i", 0.2245, 0.4204, 0.0062], ["H", "2i", 0.2372, 0.4465, 0.3293], ["H", "2i", 0.2569, 0.911, 0.4451], ["H", "2i", 0.3705, 0.4072, 0.1316], ["H", "2i", 0.384, 0.3872, 0.6591], ["H", "2i", 0.4164, 0.6685, 0.1774], ["H", "2i", 0.4198, 0.3856, 0.426], ["H", "2i", 0.4898, 0.2235, 0.2405], ["H", "2i", 0.4249, 0.878, 0.5569], ["H", "2i", 0.4384, 0.9389, 0.1606], ["O", "2i", 0.2379, 0.1373, 0.6407], ["O", "2i", 0.2489, 0.8741, 0.8491], ["O", "2i", 0.2468, 0.9712, 0.242], ["O", "2i", 0.2806, 0.507, 0.7382], ["O", "2i", 0.4474, 0.1012, 0.9002], ["O", "2i", 0.4819, 0.3192, 0.6031], ["N", "2i", 0.0202, 0.5958, 0.871], ["N", "2i", 0.0451, 0.6393, 0.2175], ["N", "2i", 0.0618, 0.1315, 0.3746], ["N", "2i", 0.3267, 0.2261, 0.2767]], "relaxed_in": "r²SCAN+rVV10", "starting_structure": "a measured one from the Crystallography Open Database"}, "values": {"refractive_index_at_long_wavelengths": 1.6, "electronic_permittivity": 2.56, "refractive_index_at_589_nm": 1.62, "refractive_index_at_589_nm_by_polarisation": {"at 44° from c": 1.49, "at 54° from b": 1.67, "at 45° from b": 1.67}, "birefringence_at_long_wavelengths": 0.174, "birefringence_at_589_nm": 0.182, "abbe_number": 59, "onset_of_direct_absorption_at_1_per_μm_eV": 6.07, "onset_above_band_gap_eV": 0.23, "onset_of_direct_absorption_at_10_per_μm_eV": 7.07, "direct_absorption_at_589_nm_per_μm": 0, "efficiency_of_an_ideal_solar_cell_0.5_μm_thick_by_direct_absorption_percent": 0.0}, "ground_state": {"method": "r²SCAN+rVV10", "program": "dft", "energy_above_hull_meV_per_atom": 121, "magnetic_order": "none"}, "notes_on_the_results": {"notes": ["Every transition is moved up by 1.18 eV, which makes the least direct gap 5.87 eV, as in HSE06. The band gap in HSE06 is 5.85 eV, and without phonons nothing is absorbed between the two.", "The transition across r²SCAN+rVV10's least direct gap, at the zone-boundary point k = (0.5, −0.5, 0.5), is forbidden or nearly so: its Kane energy 2|p|²/m is under 0.01 eV. The first transition at that point whose mean Kane energy is 1 eV or more lies 1.33 eV higher.", "Some polarisation reaches 1 per μm at 5.89 eV, and at 6.17 eV all of them do, a spread of 0.28 eV. The first polarisation lies at 43° from c and the last at 24° from a, 69° apart. In between, the strongest absorption falls back to 1.7 per μm, at 6.06 eV.", "Up to 13 eV, the mean ε₂, smoothed by 0.1 eV, has peaks of 0.34 at 6.3 eV, 1.9 at 7.4 eV, 3.5 at 8.3 eV and 1.2 at 9.4 eV.", "The remaining notes are on the crystal's structure and ground state.", "Its volume ends 5% smaller than in the measured structure from which it began. The calculation leaves out thermal and zero-point expansion."]}, "run_times": {"this_property": ["HSE06 single point with band energies (76 atoms, 12 k-points, bands at 5 k-points): 22 s on 32 vCPUs (AMD EPYC).", "r²SCAN+rVV10 single point with independent-particle optics (76 atoms, 30 k-points, 279 bands, k·p interpolation between the k-points): 46 s on 16 vCPUs (Intel Xeon).", "r²SCAN+rVV10 single point with independent-particle optics (76 atoms, 30 k-points, 1 k-point for the optics, 115 empty bands): 49 s on 16 vCPUs (Intel Xeon).", "Together these used 37 vCPU-minutes."]}}